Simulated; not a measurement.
{"formula": "ZnGa2Se4", "space_group": "I-4", "property": "point defect", "of": {"defect": "Mn on Zn's site"}, "method": {"name": "r²SCAN supercell at one k-point, searched from several starting structures in PBEsol, corrected for its size, and set against HSE06's band edges", "program": "VASP 6.6.1, with our DFT code for the band edges and the permittivity, and pydefect 0.10.1 for the correction", "known_error": "Twenty-nine levels of Ti to Cu, nearly all in tetrahedral semiconductors, were 0.2 eV from measured ones on average, but both in gaps of over 3.5 eV were 0.8 too high; formation energies were 0.5 eV off for Schottky and Frenkel pairs, nearly all in halides, and a like calculation of neutral oxygen vacancies was 0.8 eV off."}, "notes": ["Charges from +3 to −3 were calculated, in a supercell of 56 atoms whose images lie 11.1 Å apart. There, at one mean-value k-point, away from Γ, VASP relaxed 38 defect structures with PBEsol, and then, with r²SCAN, the best at each charge that the defect held. A relaxation stops, often at its first step in the second functional, once it is predicted to gain under 4 meV more in the first or 8 meV in the second, and that gain is counted. One that runs out of steps may have up to 50 meV left. The size correction (after Kumagai and Oba) uses a static permittivity of 9.6 to 10.1 by axis.", "The remaining notes are on the crystal's structure and ground state.", "The gap in r²SCAN is typically 20 to 30% too narrow, by our tests."], "caution": "Some of these results are doubtful; see the notes after them.", "values": {"host_band_gap_eV": 2.52, "stable_charges": [0], "further_charges_may_be_stable": true, "transition_levels": [], "formation_energy_with_fermi_level_at_valence_band_top_eV": {"+2": 0.46, "+1": 0.11, "0": 0.01, "-1": 2.94}, "formation_energy_with_fermi_level_in_mid_gap_eV": 0.01, "growth_for_these_energies": {"favours_the_defect": "most", "chemical_potentials_from_elements_at_0_K_eV": {"Mn": -1.96, "Zn": -1.85}, "in_equilibrium_with": ["solid MnGa₂Se₄ from the Materials Project"]}, "unpaired_electrons": {"0": 5}}, "structure": {"cell": {"a": 5.569, "c": 10.929}, "sites": [["Zn", "2a", 0, 0, 0], ["Ga", "2b", 0, 0, 0.5], ["Ga", "2c", 0, 0.5, 0.25], ["Se", "8g", 0.2362, 0.257, 0.6322]], "relaxed_in": "r²SCAN", "starting_structure": "a calculated one from the Materials Project"}, "ground_state": {"method": "r²SCAN", "program": "our DFT code", "energy_above_hull_meV_per_atom": 0, "magnetic_order": "none"}, "notes_on_the_results": {"notes": ["Aligned by the mean electrostatic potential, HSE06's valence-band top lies 0.28 eV below r²SCAN's, and its conduction-band bottom 0.21 eV above r²SCAN's, whose gap is 2.02 eV with the supercell's settings. Unless it is said below, a deep level stays put while those edges move, so its depth changes by that edge's shift.", "The defect is neutral at every Fermi level, with no level in the gap. No positive state was found to be stable in the gap (though the crossing (+1/0) lies only 0.10 eV inside the valence band). No negative state was found to be stable in the gap (though the crossing (0/−1) lies only 0.42 eV inside the conduction band).", "At a charge of 0, with five unpaired electrons and 97% of the atoms' spin on one Mn, it has 4 Se at 2.53 Å, where Zn had 4 Se at 2.47 Å.", "Where Mn has a partly filled d or f shell, its levels are less sure, since r²SCAN misplaces such a shell. At a charge of +1 the defect misses being stable only because an empty level with a wide orbital is taken to move with the valence-band top. If that level is really the defect's own, the defect may turn positive in the gap after all.", "With the Fermi level at the valence-band top, the formation energy is 1.20 eV at a charge of +3 and 6.42 eV at −2. By these runs those charges are never stable, and in a larger cell the defect may not keep them.", "Elemental Mn is taken as antiferromagnetic, body-centred cubic δ-Mn. That came out below α-Mn, the real form at room temperature, in the collinear magnetic orders that we calculated.", "At a charge of +2 and +1, where it isn't stable, the last carriers may be the band's own, which only so small a cell holds near the defect. Only the nearest neighbours are listed, so longer bonds may be left out. HSE06 often makes so wide a gap too narrow, by a few tenths of an eV or, in the widest, by over 2 eV, so levels may lie further from one edge or both than is given, and one just inside the true gap may be missed. The edges' error also passes into the formation energies of charged states, and of those with a shallow or localised carrier."]}, "run_times": {"this_property": ["Our DFT code, r²SCAN single point (7 atoms, 4×4×4 k-mesh): 7 s on 4 vCPUs (AMD EPYC).", "Our DFT code, HSE06 single point with band energies (7 atoms, 4×4×4 k-mesh, bands at 2 k-points): 37 s on 16 vCPUs (AMD EPYC).", "Our DFT code, r²SCAN single point with band energies (7 atoms, 128 k-points, bands at 4 k-points): 13 s on 4 vCPUs (AMD EPYC).", "Our DFT code, r²SCAN DFPT Γ-point phonons, permittivity and Born charges with their ground state (7 atoms, 5×5×5 k-mesh, further k-points of its own for the field's response): 41 s on 16 vCPUs (AMD EPYC).", "pydefect, finite-size charge corrections, 40 runs: 2 to 6 s each on 4 vCPUs, summing to 1.7 min.", "Its runs, timed or not, include those on the perfect crystal, and any on an element, but not those behind its hull of competing phases."]}}